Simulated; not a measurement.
{"formula": "Mg5AgZn4", "space_group": "P4/mmm", "property": "electric field gradients and quadrupole couplings", "method": {"name": "r²SCAN", "program": "dft", "known_error": "In our tests on 74 crystals, 83 quadrupole couplings of various elements lay typically 10% from the measured ones, and within 25% four times in five, though small ones can be far off."}, "notes": ["The gradients are for atoms at rest. Vzz is the tensor's principal value of largest size. A coupling is the size of eQVzz/h, for the isotope's tabulated quadrupole moment Q (Stone, IAEA, INDC(NDS)-0833, 2021). A site's number counts its element's sites in the structure's order."], "caution": "Some of these results are doubtful; see the notes after them.", "values": {"sites": {"Mg1": {"Vzz_1e21_V_per_m2": -0.15, "asymmetry": 0.0, "isotope": "25Mg", "quadrupole_coupling_size_MHz": 0.743, "highest_NQR_line_MHz": 0.223}, "Mg2": {"Vzz_1e21_V_per_m2": -0.15, "asymmetry": 0.0, "isotope": "25Mg", "quadrupole_coupling_size_MHz": 0.719, "highest_NQR_line_MHz": 0.216}, "Mg3": {"Vzz_1e21_V_per_m2": -0.01}, "Ag": {"Vzz_1e21_V_per_m2": null}, "Zn1": {"Vzz_1e21_V_per_m2": -0.26, "asymmetry": 0.0, "Vzz_axis": "along c", "isotope": "67Zn", "quadrupole_coupling_size_MHz": 0.76, "highest_NQR_line_MHz": 0.228}, "Zn2": {"Vzz_1e21_V_per_m2": -0.39, "asymmetry": 0.0, "Vzz_axis": "along c", "isotope": "67Zn", "quadrupole_coupling_size_MHz": 1.15, "highest_NQR_line_MHz": 0.344}}}, "structure": {"cell": {"a": 3.302, "c": 16.051}, "sites": [["Mg", "1a", 0, 0, 0], ["Mg", "2g", 0, 0, 0.1981], ["Mg", "2g", 0, 0, 0.3979], ["Ag", "1d", 0.5, 0.5, 0.5], ["Zn", "2h", 0.5, 0.5, 0.0988], ["Zn", "2h", 0.5, 0.5, 0.2974]], "relaxed_in": "r²SCAN", "starting_structure": "a calculated one from the Alexandria database"}, "ground_state": {"method": "r²SCAN", "program": "dft", "energy_above_hull_meV_per_atom": 52, "magnetic_order": "none"}, "notes_on_the_results": {"notes": ["In 10²¹ V/m², Vzz comes out as −0.01 (asymmetry 0.00) at Ag. That isn't given as a value, since it changes much with the k-points.", "At Zn2, a coarser mesh of k-points changes the gradient by 7%.", "At Mg1, Mg2 and Mg3, a coarser mesh of k-points may change the gradient by up to a quarter, or by 0.04 × 10²¹ V/m² where it is small.", "At Mg3 the asymmetry comes out as 0.00, and 25Mg's coupling and highest NQR line as 0.049 and 0.015 MHz. Only Vzz is given as a value, and it shows only that the gradient is near zero, since in a metal so small a one may be mostly the k-mesh's noise."]}, "run_times": {"this_property": ["r²SCAN single point with electric field gradients, 2 runs (10 atoms): 8 s (1,176 k-points) and 16 s (2,352 k-points) on 16 vCPUs (AMD EPYC)."]}}